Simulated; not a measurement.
{"material": "amorphous Al₀.₈Ta₀.₂O₁.₇ on Si", "family": "amorphous insulators on silicon, germanium and other cubic channels", "design": {"channel": "Si", "host": "Al", "guest": "Ta", "share": 0.2, "nitrogen": 0}, "what": "one cell of amorphous Al₀.₈Ta₀.₂O₁.₇", "formula": "Al35Ta9O75", "method": "Quenched from the melt with the learned potential PET-MAD, which also gave the vibrations, and relaxed with its cell in r²SCAN (our DFT code). The gap with vibrations is from one snapshot, so its difference from the gap at rest is noisy. A gap is at Γ. It passes over one filled level for every 20 anions, and up to as many empty ones that are spread over fewer than ten atoms. The number of empty levels that are passed over is 4 in r²SCAN, 1 in HSE06, and in dielectric-dependent PBE0 1 at rest and 4 in the snapshot. So those four gaps may not all end on the same level. With 1 empty level passed over in each, and the same filled ones, the gaps would be 4.21, 5.41, 7.12 and 6.83 eV. Our DFT code is version 0.2.0, and VASP is version 6.6.1, in our patched build r10. PET-MAD gives forces in two ways, as the gradient of its energy and by a quicker direct prediction, which needn't agree with it. This cell was quenched with the gradient, and the glasses in the method's own check against measurements with the direct forces. The optical permittivity is from r²SCAN in VASP.", "check_against_measurements": {"summary": "This method failed its check, against internal photoemission from one group on 12 channels and photoemission from seven groups on silicon. Between channels, a change in the insulator's conduction edge over the channel's valence edge was 0.68 eV off (root mean square), where 0.5 was allowed and predicting no change gives 0.70. A change of insulator was 0.69 eV off for electrons, against 0.64, and 0.87 for holes, against 0.92. Without silica, both were about twice as far off as predicting no change. Against internal photoemission, the conduction edges of insulators other than silica lay 0.5 eV too low on silicon, on average, and 0.5 eV too high on germanium. Barriers for holes were 0.7 eV too high on average, and Al₂O₃'s and HfO₂'s on silicon 0.9 to 2.3 eV too high. Nine of the alloy channels weren't compared, SiGe among them. The channel's gap, which the barrier for electrons subtracts, is unchecked, as are the density, the permittivity and the bonds.", "properties": {}}, "caveats": ["By our own rule, a cell is partly crystallised if its cations' strongest Bragg peak is over half a perfect crystal's. Glassy ones have 0.15 to 0.4 of it, and some lie between.", "The hybrid's gaps of these glasses can miss those of real films by about 2 eV either way. Silica's is 9.9 eV against a measured 8.9 (Afanas'ev and Stesmans, 2000)."], "quench_ps": 13.8, "partly_crystallised": false, "density_g_cm3": 4.125, "optical_permittivity_zz": 2.913, "gap_ev": {"r2scan": 4.343, "hse06": 5.413, "dielectric_dependent_pbe0": 7.118, "dielectric_dependent_pbe0_with_vibrations": 7.027}, "cations": {"Al": {"anions_around": 4.429, "median_bond_angstrom": 1.801}, "Ta": {"anions_around": 6.0, "median_bond_angstrom": 1.985}}, "largest_force_left_ev_angstrom": 0.019, "structure_from_learned_potential": {"lattice_angstrom": [[11.518, 0.0, 0.0], [0.0, 11.518, 0.0], [0.0, 0.0, 11.518]], "sites_fractional": [["O", 0.3448, 0.6772, 0.7874], ["Al", 0.0162, 0.9834, 0.257], ["Ta", 0.772, 0.8831, 0.3961], ["Al", 0.7983, 0.5641, 0.7654], ["Ta", 0.0302, 0.0104, 0.6797], ["O", 0.1576, 0.5989, 0.836], ["O", 0.1007, 0.9272, 0.9946], ["O", 0.5674, 0.0608, 0.8746], ["O", 0.1179, 0.4173, 0.1746], ["Al", 0.4248, 0.0817, 0.4409], ["O", 0.9098, 0.8992, 0.6568], ["Al", 0.829, 0.1618, 0.5073], ["O", 0.7954, 0.0479, 0.9919], ["O", 0.2798, 0.523, 0.0287], ["Al", 0.1987, 0.1967, 0.7985], ["Al", 0.3246, 0.7175, 0.3324], ["O", 0.9867, 0.0563, 0.8295], ["Al", 0.4014, 0.647, 0.6391], ["O", 0.3752, 0.4381, 0.8139], ["Al", 0.5319, 0.8746, 0.5363], ["O", 0.2481, 0.3287, 0.5607], ["O", 0.1498, 0.1403, 0.6678], ["O", 0.7478, 0.6674, 0.8702], ["O", 0.326, 0.878, 0.9806], ["O", 0.7645, 0.0238, 0.5035], ["O", 0.373, 0.6157, 0.44], ["Al", 0.4001, 0.8228, 0.1004], ["O", 0.2868, 0.1407, 0.4316], ["Ta", 0.022, 0.4276, 0.3344], ["O", 0.1702, 0.484, 0.3894], ["O", 0.6799, 0.3702, 0.3124], ["O", 0.0904, 0.0661, 0.3539], ["Al", 0.2282, 0.9613, 0.9008], ["O", 0.8677, 0.9899, 0.3031], ["O", 0.9695, 0.0475, 0.1254], ["O", 0.4204, 0.8163, 0.252], ["O", 0.75, 0.1057, 0.7288], ["O", 0.3691, 0.0126, 0.8163], ["Al", 0.8942, 0.7544, 0.5889], ["Ta", 0.4749, 0.1282, 0.7326], ["O", 0.526, 0.5433, 0.6682], ["O", 0.1512, 0.3457, 0.7894], ["Ta", 0.1391, 0.1545, 0.4825], ["Al", 0.9731, 0.7311, 0.3098], ["Al", 0.6327, 0.6138, 0.5778], ["O", 0.1394, 0.9666, 0.5517], ["Al", 0.4705, 0.9464, 0.9269], ["Al", 0.0354, 0.0723, 0.9808], ["Ta", 0.1721, 0.7336, 0.728], ["O", 0.2785, 0.7607, 0.6051], ["O", 0.815, 0.7482, 0.2819], ["O", 0.2969, 0.523, 0.6268], ["O", 0.5526, 0.5241, 0.9114], ["Al", 0.1499, 0.5702, 0.1517], ["O", 0.9783, 0.7486, 0.8824], ["O", 0.342, 0.2295, 0.7567], ["Al", 0.755, 0.7875, 0.1503], ["Al", 0.7396, 0.9523, 0.6506], ["O", 0.8585, 0.8244, 0.0441], ["O", 0.9072, 0.3037, 0.7582], ["O", 0.1554, 0.8913, 0.7748], ["O", 0.0705, 0.2884, 0.4091], ["Al", 0.8223, 0.1985, 0.0109], ["Al", 0.5548, 0.456, 0.3387], ["O", 0.744, 0.8204, 0.5512], ["Al", 0.2836, 0.3789, 0.7038], ["Al", 0.7895, 0.2871, 0.2532], ["O", 0.4721, 0.1428, 0.5747], ["O", 0.9109, 0.3673, 0.1997], ["O", 0.1812, 0.1136, 0.924], ["O", 0.0128, 0.4509, 0.9652], ["O", 0.605, 0.8738, 0.3907], ["O", 0.211, 0.8012, 0.3793], ["Ta", 0.5877, 0.6745, 0.954], ["O", 0.5614, 0.2786, 0.7552], ["Al", 0.7154, 0.0331, 0.8649], ["Al", 0.024, 0.6025, 0.9145], ["O", 0.7051, 0.444, 0.7589], ["O", 0.7575, 0.8983, 0.8091], ["O", 0.6672, 0.6852, 0.0928], ["O", 0.0289, 0.5959, 0.2699], ["O", 0.0723, 0.6608, 0.0534], ["Al", 0.2501, 0.8756, 0.501], ["O", 0.4413, 0.6842, 0.0475], ["Al", 0.8108, 0.0287, 0.1538], ["Al", 0.5333, 0.4392, 0.783], ["O", 0.84, 0.2413, 0.3836], ["Al", 0.8346, 0.7964, 0.89], ["O", 0.8948, 0.4647, 0.4273], ["Al", 0.0087, 0.3959, 0.8185], ["O", 0.9745, 0.2286, 0.0043], ["O", 0.5022, 0.0666, 0.3155], ["O", 0.5824, 0.9633, 0.6507], ["O", 0.7355, 0.2632, 0.9125], ["Al", 0.0122, 0.3574, 0.0829], ["O", 0.0302, 0.8358, 0.2102], ["O", 0.9318, 0.7939, 0.4443], ["Al", 0.5365, 0.939, 0.246], ["O", 0.7856, 0.6328, 0.6303], ["O", 0.7526, 0.2888, 0.572], ["O", 0.4373, 0.3857, 0.408], ["O", 0.2768, 0.6306, 0.2154], ["Ta", 0.3073, 0.4591, 0.4689], ["O", 0.4965, 0.5122, 0.2147], ["O", 0.545, 0.8149, 0.8879], ["Al", 0.305, 0.5583, 0.8816], ["O", 0.767, 0.1803, 0.1531], ["O", 0.5254, 0.7288, 0.5768], ["Al", 0.7581, 0.3942, 0.4512], ["O", 0.5006, 0.939, 0.0871], ["O", 0.6965, 0.9238, 0.1975], ["O", 0.3943, 0.9341, 0.494], ["Al", 0.3891, 0.5638, 0.1295], ["O", 0.9432, 0.5342, 0.7906], ["Ta", 0.748, 0.2791, 0.7483], ["Al", 0.0213, 0.8087, 0.0499], ["O", 0.0397, 0.7088, 0.6423], ["O", 0.964, 0.1211, 0.5684], ["O", 0.6482, 0.514, 0.4617]]}, "structure_after_r2scan": {"lattice_angstrom": [[11.274, 0.232, 0.293], [0.232, 11.44, 0.085], [0.293, 0.085, 11.789]], "sites_fractional": [["O", 0.3383, 0.6829, 0.8012], ["Al", 0.0115, 0.9817, 0.2521], ["Ta", 0.7704, 0.8815, 0.4059], ["Al", 0.8012, 0.5635, 0.7684], ["Ta", 0.0262, 0.0128, 0.6848], ["O", 0.1579, 0.5863, 0.8355], ["O", 0.0947, 0.9228, 0.9871], ["O", 0.5677, 0.0636, 0.8693], ["O", 0.1205, 0.412, 0.1696], ["Al", 0.4263, 0.0872, 0.4442], ["O", 0.9101, 0.8982, 0.6534], ["Al", 0.8215, 0.1604, 0.5049], ["O", 0.7959, 0.0463, 0.0026], ["O", 0.2821, 0.5231, 0.032], ["Al", 0.201, 0.1931, 0.7885], ["Al", 0.3356, 0.7117, 0.3227], ["O", 0.9707, 0.054, 0.832], ["Al", 0.4071, 0.6533, 0.6626], ["O", 0.3781, 0.4387, 0.8159], ["Al", 0.5308, 0.8777, 0.5445], ["O", 0.2505, 0.3422, 0.5708], ["O", 0.1426, 0.1362, 0.6687], ["O", 0.7558, 0.6707, 0.8715], ["O", 0.3245, 0.8857, 0.9782], ["O", 0.7612, 0.0213, 0.5064], ["O", 0.4057, 0.5976, 0.4038], ["Al", 0.3967, 0.8306, 0.0959], ["O", 0.2829, 0.147, 0.44], ["Ta", 0.0274, 0.4251, 0.3303], ["O", 0.172, 0.4788, 0.39], ["O", 0.6758, 0.3912, 0.3167], ["O", 0.0956, 0.0516, 0.3431], ["Al", 0.2264, 0.9595, 0.8909], ["O", 0.8586, 0.9894, 0.3021], ["O", 0.9672, 0.0492, 0.1264], ["O", 0.4235, 0.8215, 0.2429], ["O", 0.7475, 0.1054, 0.7164], ["O", 0.3711, 0.012, 0.8078], ["Al", 0.8978, 0.751, 0.5897], ["Ta", 0.4861, 0.1255, 0.7243], ["O", 0.5419, 0.5594, 0.6939], ["O", 0.1551, 0.3441, 0.7923], ["Ta", 0.1257, 0.1365, 0.4706], ["Al", 0.9687, 0.7262, 0.3062], ["Al", 0.6382, 0.6213, 0.5856], ["O", 0.1356, 0.964, 0.5485], ["Al", 0.4707, 0.9508, 0.9201], ["Al", 0.0257, 0.0702, 0.9769], ["Ta", 0.1586, 0.7301, 0.737], ["O", 0.2781, 0.7592, 0.6182], ["O", 0.8127, 0.7524, 0.2794], ["O", 0.3224, 0.5292, 0.623], ["O", 0.551, 0.5223, 0.9232], ["Al", 0.1536, 0.5673, 0.1448], ["O", 0.989, 0.7449, 0.8619], ["O", 0.3466, 0.2286, 0.7473], ["Al", 0.7534, 0.7894, 0.1496], ["Al", 0.7401, 0.9513, 0.659], ["O", 0.865, 0.8146, 0.0405], ["O", 0.9134, 0.3003, 0.76], ["O", 0.1505, 0.8961, 0.77], ["O", 0.0672, 0.2791, 0.4022], ["Al", 0.8133, 0.2003, 0.014], ["Al", 0.5388, 0.481, 0.3457], ["O", 0.7422, 0.8182, 0.5621], ["Al", 0.2915, 0.3842, 0.7068], ["Al", 0.7801, 0.2942, 0.2556], ["O", 0.4858, 0.1453, 0.5678], ["O", 0.9105, 0.3645, 0.2046], ["O", 0.172, 0.1104, 0.9124], ["O", 0.0073, 0.4486, 0.9698], ["O", 0.6067, 0.8714, 0.4021], ["O", 0.2253, 0.791, 0.3926], ["Ta", 0.5905, 0.6747, 0.9562], ["O", 0.5664, 0.2823, 0.7502], ["Al", 0.7245, 0.0545, 0.8702], ["Al", 0.0206, 0.5977, 0.9156], ["O", 0.7124, 0.4403, 0.7755], ["O", 0.761, 0.9097, 0.8184], ["O", 0.6658, 0.6924, 0.0907], ["O", 0.0305, 0.593, 0.2629], ["O", 0.0707, 0.6584, 0.0473], ["Al", 0.2554, 0.8678, 0.5088], ["O", 0.4383, 0.6894, 0.0479], ["Al", 0.8019, 0.0349, 0.1591], ["Al", 0.5398, 0.441, 0.7942], ["O", 0.8242, 0.2346, 0.38], ["Al", 0.8419, 0.8004, 0.8886], ["O", 0.8934, 0.4627, 0.4224], ["Al", 0.0084, 0.3897, 0.8266], ["O", 0.9667, 0.2316, 0.0029], ["O", 0.4961, 0.0663, 0.3133], ["O", 0.5779, 0.9622, 0.6582], ["O", 0.7322, 0.2258, 0.898], ["Al", 0.011, 0.3542, 0.0858], ["O", 0.0336, 0.8326, 0.2104], ["O", 0.9284, 0.783, 0.4422], ["Al", 0.5277, 0.9483, 0.2289], ["O", 0.7925, 0.628, 0.6338], ["O", 0.7554, 0.2964, 0.5715], ["O", 0.4419, 0.3749, 0.4117], ["O", 0.2736, 0.6361, 0.2096], ["Ta", 0.3109, 0.458, 0.4715], ["O", 0.4999, 0.5072, 0.2061], ["O", 0.5461, 0.8132, 0.8859], ["Al", 0.3046, 0.5572, 0.8874], ["O", 0.755, 0.1909, 0.1548], ["O", 0.5192, 0.731, 0.5802], ["Al", 0.7508, 0.4021, 0.4488], ["O", 0.4942, 0.9489, 0.078], ["O", 0.6883, 0.9281, 0.1897], ["O", 0.3932, 0.9409, 0.5035], ["Al", 0.3927, 0.5634, 0.1256], ["O", 0.946, 0.5293, 0.7952], ["Ta", 0.7543, 0.2783, 0.7386], ["Al", 0.0248, 0.8085, 0.0577], ["O", 0.0433, 0.7019, 0.6374], ["O", 0.9587, 0.1213, 0.5651], ["O", 0.643, 0.5236, 0.4725]]}, "run_times": ["r²SCAN and HSE06 on the channel's crystal in our DFT code (8 atoms): 26 s on 16 vCPUs (Intel Xeon).", "melt and quench of the insulator on the channel with PET-MAD, 10 runs (239 atoms): 694 to 1,886 s each on 16 vCPUs (AMD EPYC, Intel Xeon).", "r²SCAN relaxation of the stack in our DFT code, 10 runs (239 atoms): 108 to 415 s each on 16 vCPUs (AMD EPYC, Intel Xeon).", "melt, quench and vibrations of the glass with PET-MAD, on its energy's gradient, 6 runs (119 atoms): 4,141 to 4,448 s each on 4 vCPUs (AMD EPYC).", "r²SCAN relaxation of the glass in our DFT code, 6 runs (119 atoms): 109 to 292 s each on 16 vCPUs (AMD EPYC).", "levels of the glass in our DFT code, once with HSE06 and twice with dielectric-dependent PBE0, 6 runs (119 atoms): 168 to 453 s each on 16 vCPUs (AMD EPYC, Intel Xeon)."]}